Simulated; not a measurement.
{"formula": "ScHfAl2", "space_group": "Cmmm", "property": "plasma frequency and Fermi velocity", "method": {"name": "r²SCAN", "program": "The DFT code and BoltzTraP2 26.3.1", "known_error": "In our tests on 28 metals, its plasma frequencies missed the measured ones by 13% in the median and were mostly too high, most of all in the magnets Fe and FeSn, at 1.7 and 2.6 times the measured."}, "notes": ["BoltzTraP2 interpolated the bands from 594 irreducible k-points. The sums over the Fermi surface are at 300 K, without spin–orbit coupling. The plasma frequency is Drude's, unscreened. All electrons are taken to have one mean free path λ, which isn't calculated. Correlations that make electrons heavier are left out.", "These are the figures of the magnetic order that is given, and can change much with that order."], "caution": "The crystal's structure or ground state is in some doubt; see the notes after the results.", "structure": {"cell": {"a": 6.089, "b": 8.321, "c": 2.986}, "sites": [["Sc", "2a", 0, 0, 0], ["Hf", "2b", 0.5, 0, 0], ["Al", "4f", 0.25, 0.25, 0.5]], "relaxed_in": "r²SCAN", "starting_structure": "a calculated one from the Alexandria database"}, "values": {"plasma_frequency_eV": 4.13, "rms_fermi_velocity_1e5_m_per_s": 4.56, "resistivity_times_mean_free_path_1e-16_ohm_m2": 14.1, "lowest_plasma_frequency_eV": 4.03, "highest_plasma_frequency_eV": 4.23, "resistivity_times_mean_free_path_along_best_axis_1e-16_ohm_m2": 13.0, "resistivity_times_mean_free_path_along_worst_axis_1e-16_ohm_m2": 15.1}, "ground_state": {"method": "r²SCAN", "program": "dft", "energy_above_hull_meV_per_atom": 65, "magnetic_order": "antiferromagnetic"}, "notes_on_the_results": {"notes": ["The plasma frequency is 4.23 eV along c, 4.13 along a and 4.03 along b, with a root mean square of 4.13. On their own k-mesh, these sums have 0.59 states per eV and atom at the Fermi level.", "The resistivity times λ is 13.0 × 10⁻¹⁶ Ω m² along c, 14.4 along b and 15.1 along a, with a harmonic mean of 14.1.", "The remaining notes are on the crystal's structure and ground state.", "DFT often gives a metal weak moments that the real one lacks, so this one's may not be real."]}, "run_times": {"this_property": ["r²SCAN single point with band energies, 5 runs (8 atoms, 1,440 k-points, spin-polarised): from 18 s (bands at 99 k-points) to 26 s (bands at 594 k-points) on 16 vCPUs (AMD EPYC), summing to 1.9 min.", "BoltzTraP2, band interpolation and Boltzmann transport, 3 runs (8 atoms, 14 bands): from 6 s (99 irreducible k-points) to 9 s (594 irreducible k-points) on 4 vCPUs (AMD EPYC), summing to 23 s.", "Together these used 31 vCPU-minutes."]}}